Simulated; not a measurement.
{"formula": "BiMg2O4", "space_group": "Fd-3m", "property": "band gap", "method": {"name": "HSE06, without phonons or spin–orbit coupling", "program": "dft", "known_error": "We have no test on such magnets, and in our tests on 44 magnetic insulators of 3d metals HSE06 missed the measured gap by 0.7 eV on average."}, "notes": ["Whether the gap is direct is judged in the zone of the magnetic cell, which is twice as large as the crystal's primitive cell and folds its bands.", "Spin–orbit coupling, which is left out, may narrow or close this gap.", "In our tests on 266 insulators with bismuth, it took 0.45 eV off the gap in the median, and up to 1.7.", "HSE06 with spin–orbit coupling isn't set up here for magnets.", "The remaining notes are on the crystal's structure and ground state.", "Without a U, r²SCAN can turn an insulating oxide or halide with moments into a metal.", "r²SCAN can give a metal moments that are too large, or that the real one lacks, and can choose the wrong order."], "caution": "The crystal's structure or ground state is in some doubt; see the notes after the results.", "values": {"band_gap_eV": 0.73, "gap_type": "indirect", "least_direct_gap_eV": 1.29, "band_gap_with_spin_orbit_eV": null, "sizes_of_the_largest_moments_within_atomic_spheres_μB": {"O": 0.18}}, "structure": {"origin_choice": 2, "cell": {"a": 8.837}, "sites": [["Bi", "8a", 0.125, 0.125, 0.125], ["Mg", "16d", 0.5, 0.5, 0.5], ["O", "32e", 0.2637, 0.2637, 0.2637]], "relaxed_in": "r²SCAN", "starting_structure": "a calculated one from the Open Quantum Materials Database"}, "ground_state": {"method": "r²SCAN", "program": "dft", "energy_above_hull_meV_per_atom": 59, "band_gap_eV": 0.0, "band_gap_with_spin_orbit_eV": 0.0, "magnetic_order": "antiferromagnetic"}, "notes_on_the_results": {"notes": ["The structure was relaxed as a metal's, since r²SCAN leaves it no gap.", "The remaining notes are on the crystal's structure and ground state.", "By the formula's charges, its Bi has a partly filled s shell, so in the real crystal those ions may split into two valences, and have no moments. In our tests the lowest forms of BaBiO₃, SrBiO₃ and BiO₂ had two Bi sites and no moments."]}, "run_times": {"this_property": ["HSE06 single point with band energies, 3 runs (28 atoms, 75 k-points, spin-polarised): from 71 s (bands at 9 k-points) to 92 s (bands at 11 k-points) on 32 vCPUs (AMD EPYC), summing to 4.1 min."]}}